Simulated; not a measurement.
{"formula": "LiMgP", "space_group": "Pnma", "property": "spin–orbit splittings at the band edges", "method": {"name": "r²SCAN with spin–orbit coupling", "program": "dft", "known_error": "In our tests on 11 semiconductors with no atom heavier than tellurium, r²SCAN's split-off energies were typically 5% under the measured ones (in Carrier and Wei, arXiv:cond-mat/0403409), while its gaps are usually too narrow, and its spin splittings have had only one test against measurement (Sakano et al., arXiv:1205.3005)."}, "notes": ["The bands, and so the gap, were made self-consistent with spin–orbit coupling, with no atom moved.", "The crystal has an inversion, which with time reversal keeps every level twofold, so no band's spins are split.", "The remaining notes are on the crystal's structure and ground state.", "The gap in r²SCAN is typically 20 to 30% too narrow, by our tests."], "values": {"r²SCAN_gap_without_the_coupling_eV": 1.91, "r²SCAN_gap_with_the_coupling_eV": 1.9, "valence_top_at": "Γ", "conduction_bottom_at": "Γ", "valence_split_off_energy_eV": 0.051, "valence_spin_splitting_meV": 0, "valence_spin_splitting_coefficient_α_eV_Å": 0, "conduction_spin_splitting_meV": 0, "conduction_spin_splitting_coefficient_α_eV_Å": 0}, "measured": ["Measured on LiMgP (cubic MgAgAs type (C1b, half-Heusler), F-43m): band gap 2.3 eV (powder, 300 K, UV-Vis diffuse reflectance).", "Measured on LiMgP (F-43m): band gap 2.43 eV (optical)."], "structure": {"cell": {"a": 8.509, "b": 4.235, "c": 6.014}, "sites": [["Li", "4c", 0.1125, 0.25, 0.0094], ["Mg", "4c", 0.1366, 0.25, 0.5092], ["P", "4c", 0.3763, 0.25, 0.7647]], "relaxed_in": "r²SCAN", "starting_structure": "a calculated one from the Alexandria database"}, "ground_state": {"method": "r²SCAN", "program": "dft", "energy_above_hull_meV_per_atom": 12, "magnetic_order": "none"}, "notes_on_the_results": {"notes": ["Without the coupling, the valence edge at Γ has three levels within 38 meV. With it, the second pair of levels there lies 27 meV lower than the first, and the third 71 meV lower. That fits one threefold level which the crystal field has split, with a split-off energy of 51 meV, though the levels' orbitals weren't examined.", "Without the coupling, the conduction edge isn't a threefold level that lies clear of the other bands, so it gets no split-off energy.", "The remaining notes are on the crystal's structure and ground state.", "The crystal lies 12 meV per atom above another structure of this formula, one from the Materials Project in space group F-43m."]}, "run_times": {"this_property": ["r²SCAN+SOC single point with band energies (12 atoms, 54 k-points, with a search for the band edges over many further k-points): 10 s on 16 vCPUs (Intel Xeon)."]}}